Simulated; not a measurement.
{"formula": "Ba2AgS2I2", "space_group": "I4/mmm", "property": "relaxed structure and formation energy", "method": {"name": "r²SCAN+rVV10", "program": "dft"}, "notes": ["A learned potential took the relaxation's first steps, and DFT finished it. No distortion of lower symmetry was looked for, except any that an order of spins or orbitals brings, so the crystal may be unstable against one.", "The values with spin–orbit coupling rest on a further run, with no atom moved. All the others leave it out.", "The hull is built from a list of measured and predicted phases of these elements, in the same method. Most of those were relaxed by a learned potential and then loosely by DFT, which in a few left the potential's cell as it was.", "In our tests the cohesive energies of 22 transition metals missed by 0.4 eV per atom on average, and a compound carries its elements' errors in proportion.", "The states at the Fermi level are averaged over about 0.1 eV.", "Our list of phases has no other structure of this formula, so none was compared."], "caution": "Some of these results are doubtful; see the notes after them.", "structure": {"cell": {"a": 4.922, "c": 18.21}, "sites": [["Ag", "2a", 0, 0, 0], ["Ba", "4e", 0, 0, 0.3859], ["S", "4c", 0, 0.5, 0], ["I", "4e", 0, 0, 0.1852]], "relaxed_in": "r²SCAN+rVV10", "before_relaxation": {"source": "a calculated one, made by putting other elements into a structure from the Materials Project or the Crystallography Open Database and relaxing it with the learned potential PET-OMat", "space_group": "I4/mmm", "cell": {"a": 4.963, "c": 18.804}, "sites": [["Ag", "2a", 0, 0, 0], ["Ba", "4e", 0, 0, 0.3872], ["S", "4c", 0, 0.5, 0], ["I", "4e", 0, 0, 0.1855]]}}, "values": {"formation_energy_eV_per_atom": -1.681, "energy_above_hull_meV_per_atom": 0, "cohesive_energy_eV_per_atom": 4.06, "band_gap_eV": 0.0, "states_at_fermi_level_per_eV_per_atom": 0.11, "unenhanced_sommerfeld_coefficient_mJ_per_K2_per_mol_of_atoms": 0.26, "density_g_per_cm3": 5.27, "volume_Å3_per_atom": 31.51, "magnetic_order": "none", "list_of_orders": [{"order": "parallel spins", "energy_meV_per_magnetic_atom": -6.3}, {"order": "no moments", "energy_meV_per_magnetic_atom": 0}], "formation_energy_with_spin_orbit_eV_per_atom": -1.673, "band_gap_with_spin_orbit_eV": 0.0, "states_at_fermi_level_with_spin_orbit_per_eV_per_atom": 0.11, "dimensions_of_bonding": 3, "is_polar": false, "nearest_neighbours_Å": {"Ag–S": 2.46, "Ba–S": 3.22, "Ag–I": 3.37}, "neighbours": {"Ag": "4 S at 2.46 Å and 2 I at 3.37 Å [AgS₄I₂ octahedron, uneven bonds]", "Ba": "4 S at 3.22 Å and 5 I (1 at 3.65 and 4 at 3.71 Å)", "S": "2 Ag at 2.46 Å (180° apart) and 4 Ba at 3.22 Å", "I": "1 Ag at 3.37 Å and 5 Ba (1 at 3.65 and 4 at 3.71 Å)"}, "lowest_mixture_of_other_formulas": [{"formula": "BaAg2S2", "space_group": "R-3", "share_of_atoms": 0.357, "formation_energy_eV_per_atom": -1.068, "structure_is_from": "our own calculations"}, {"formula": "Ba3S4I2", "space_group": "C2/c", "share_of_atoms": 0.321, "formation_energy_eV_per_atom": -1.854, "structure_is_from": "OQMD"}, {"formula": "BaI2", "space_group": "Pnma", "share_of_atoms": 0.321, "formation_energy_eV_per_atom": -2.096, "structure_is_from": "the Materials Project"}], "energy_above_that_mixture_meV_per_atom": -30}, "notes_on_the_results": {"notes": ["Through its 4 S and 2 I, Ag shares faces with 8 Ba, and corners with 4 Ag (Ag–S–Ag 180°) and 2 Ba. Through its 4 S and 5 I, Ba shares faces with 4 Ag and 5 Ba, edges with 4 Ba, and corners with 1 Ag and 8 Ba.", "The formation energy is relative to fcc Ag, bcc Ba, orthorhombic S₈ and solid I₂.", "The BaAg₂S₂ in the mixture lies 15 meV per atom below a measured form, which is in space group P-3m1 (COD 1509711).", "The relaxed crystal is itself among the listed phases, one from Alexandria.", "This is the lowest state found from two collinear starts. The list's distances and energies, per Ag, are from rougher runs with fewer k-points, on the structure relaxed from parallel spins. With the two compared states relaxed and with the full k-points, none of them keeps its moments."], "on_the_method": {"known_error": "On compounds with a large volume per atom in our tests, it missed measured formation enthalpies by 0.06 eV per atom and volumes by 1.7% on average. Its competing phases and elements may have used any of our builds. Put on one zero, their energies agreed within 0.13 meV per atom in nine of ten, but about one magnetic run in fifty ended in another state."}}, "run_times": {"relaxation_and_ground_state": ["r²SCAN+rVV10 single point, 5 runs (7 atoms): from 11 s (147 k-points, light settings) to 21 s (392 k-points) on 4 vCPUs (Intel Xeon), summing to 81 s.", "r²SCAN+rVV10 single point, 2 runs (7 atoms, 392 k-points, spin-polarised): 15 to 20 s each on 16 vCPUs (Intel Xeon).", "r²SCAN+rVV10 relaxation (7 atoms, 243 k-points, 5 steps): 14 s on 16 vCPUs (Intel Xeon).", "r²SCAN+rVV10 single point with band energies (7 atoms, 243 k-points, bands at 127 k-points): 8 s on 16 vCPUs (Intel Xeon).", "r²SCAN+rVV10 single point with density of states (7 atoms, 147 k-points, 1,176-point k-mesh for the density of states): 18 s on 16 vCPUs (Intel Xeon).", "r²SCAN+rVV10+SOC single point with density of states (7 atoms, 147 k-points, 1,176-point k-mesh for the density of states): 45 s on 16 vCPUs (Intel Xeon).", "Together these used 37 vCPU-minutes."]}}